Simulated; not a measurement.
{"formula": "Sr2ScIr4Sn3", "space_group": "P-4m2", "property": "optical response and colour of a metal", "method": {"name": "r²SCAN", "program": "dft", "known_error": "In our tests on 21 metals, its reflectance near 633 nm missed the measured one by 4 percentage points in the median, but by 19 to 28 in copper, TiN and AuAl₂, and in an earlier test by 38 in VN."}, "notes": ["The spectrum is that of independent particles, without local fields or spin–orbit coupling. The free electrons' damping isn't calculated, but taken as 0.1 eV. The transitions between bands are smeared by 0.1 eV, and their lifetimes, which would smooth peaks and dips, are left out.", "A reflectance is a flat surface's at normal incidence, and the colour is that of its mirror reflection in daylight. They and ε are means over polarisations. The film is free-standing and has that mean ε, and the sunlight is AM1.5G. The sphere is far smaller than the wavelength, and a value for a range is a mean over photon energy. The dip is the lowest clear local minimum from 390 to 750 nm, and its place is only rough.", "The lowest plasmon is taken as the first energy at which ε₁ rises through zero with an ε₂ under 2, or under 5 if that zero is sharp. The strongest peak of energy loss can lie far higher. Over 8 eV ε₁ often grazes zero, so the plasmon can be many eV wide, and another zero could have counted. Its energy hasn't been tested against measurement."], "structure": {"cell": {"a": 4.402, "c": 11.396}, "sites": [["Sr", "2g", 0, 0.5, 0.2596], ["Sc", "1a", 0, 0, 0], ["Ir", "1c", 0.5, 0.5, 0.5], ["Ir", "1d", 0, 0, 0.5], ["Ir", "2g", 0, 0.5, 0.8629], ["Sn", "1b", 0.5, 0.5, 0], ["Sn", "2g", 0, 0.5, 0.6266]], "relaxed_in": "r²SCAN", "starting_structure": "a calculated one from the Alexandria database"}, "values": {"unscreened_plasma_energy_of_free_electrons_eV": 3.14, "least_unscreened_plasma_energy_over_polarisations_eV": 2.51, "polarisation_of_plasmon_and_onset": "across c", "lowest_plasmon_eV": 13.67, "interband_onset_eV": null, "reflectance_percent": {"450 nm": 46, "550 nm": 43, "633 nm": 49, "650 nm": 50}, "permittivity_at_633_nm": {"ε1": 0.68, "ε2": 15}, "dip_in_reflectance": {"wavelength_nm": 520, "reflectance_percent": 42}, "interband_ε2": {"0.5 eV": 49, "0.75 eV": 29, "1 eV": 27, "1.25 eV": 24, "1.5 eV": 18, "2 eV": 15, "3 eV": 14, "5 eV": 6.3}, "colour_CIELAB": {"L*": 72, "a*": 5, "b*": -2, "C*": 6}, "sunlight_absorbed_by_an_opaque_piece_percent": 48, "daylight_through_a_10_nm_film_percent": 32, "width_of_hyperbolic_range_eV": 0.0, "absorption_of_a_small_sphere_in_water_um2_per_um3": {"400 to 700 nm": 16, "700 to 1350 nm": 6.0}, "mean_interband_ε2_from_800_to_2500_nm": 28}, "ground_state": {"method": "r²SCAN", "program": "dft", "energy_above_hull_meV_per_atom": 51, "magnetic_order": "none"}, "notes_on_the_results": {"notes": ["The free electrons' plasma energy is 3.14 eV (3.4 across c and 2.5 along c). The plasmon is given for light polarised across c, where the crystal conducts best. That polarisation's ε₁ first rises through zero at 0.74 eV, but with an ε₂ of 22 that is too damped to count as a plasmon. The lowest zero that is sharp, or has little loss, is the plasmon at 13.67 eV. By axis, the lowest plasmons are: none under 8 eV (a zero at 0.74 eV is too damped) across c and 6.88 eV (a zero at 0.26 eV is too damped) along c.", "For light polarised across c, the ε₂ of the transitions between bands is already over 1 at 0.3 eV, the lowest energy that is looked at, so no onset is given. A clear window, in which it stays under 1 just above the plasmon, is looked for only where the plasmon lies under 5 eV.", "At 633 nm, by axis, ε is 2.3 + 17i across c and −2.5 + 12i along c.", "The absorption of a small sphere of it in water has no strong, clear peak between 0.5 and 5 eV, but rises to 64 μm² per μm³ by 5 eV. The sphere's plasmon needs ε₁ near −3.5 and a small ε₂.", "From 1.02 eV to 2.11 eV, ε₁ is negative for one polarisation and positive for another, and that is the widest of several such stretches. But to count as hyperbolic it has to be larger in size than ε₂ in both, and no such range is 0.05 eV wide. Within that stretch it comes nearest at 1.26 eV, where ε is 8.0 + 20i across c and −14 + 34i along c."]}, "run_times": {"this_property": ["r²SCAN single point with independent-particle optics (10 atoms, 294 k-points, 147-point k-mesh for the optics, 172 bands, k·p interpolation between the k-points): 2.3 min on 4 vCPUs (AMD EPYC)."]}}